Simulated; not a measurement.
{"formula": "Ni0.333Mg0.667Ta2O6", "space_group": "P4_2/mnm", "property": "random alloy", "of": {"alloy": "Ni1-xMgxTa2O6", "x": 0.667}, "method": {"name": "r²SCAN+U (U = 2.4 eV on Ni) on a special quasirandom cell of 108 atoms, at 0 K and without the entropy of mixing; the gap is HSE06's without spin–orbit coupling, from that cell's highest filled level to its lowest empty one", "program": "The DFT code, and icet 4.0 for the arrangement", "known_error": "In our tests on 44 magnetic insulators of 3d metals, HSE06 missed the measured gap, mostly an edge of absorption, by 0.7 eV on average, and was usually too wide."}, "notes": ["The gap is that of one small arrangement, whose outermost levels may lie on a few atoms, so it can differ in a larger cell.", "In our tests two codes' mixing energies differed by up to 1.3 meV per atom, which here would be 0.05 eV in the interaction parameter.", "r²SCAN+U can choose the wrong magnetic order for an end member, or give one to a crystal that really has none.", "The cell holds only 4 Ni atoms, so it is a rough stand-in for a random alloy.", "The distances are means over each shared site's 6 nearest atoms.", "The formation energy is relative to hcp Mg, Ni's fitted energy, bcc Ta and O₂'s fitted energy."], "structure": {"cell": {"a": 4.726, "c": 9.165}, "sites": [[{"Ni": 0.333, "Mg": 0.667}, "2a", 0, 0, 0], ["Ta", "4e", 0, 0, 0.3319], ["O", "4f", 0.3104, 0.3104, 0], ["O", "8j", 0.2975, 0.2975, 0.3247]], "relaxed_in": "r²SCAN+U", "starting_structure": "one between the relaxed NiTa2O6 and MgTa2O6, both begun in the structure of NiTa2O6, which is a measured one from the Crystallography Open Database"}, "values": {"band_gap_eV": 4.44, "mixing_energy_meV_per_atom": 0.0, "interaction_parameter_eV_per_shared_site": -0.001, "formation_energy_eV_per_atom": -3.087, "net_spin_moment_μB_per_atom": 0.0, "mean_sizes_of_spin_moments_in_atomic_spheres_μB": {"Ni": 1.71}, "density_g_per_cm3": 8.01, "volume_Å3_per_atom": 11.37, "volume_above_vegards_law_percent": 0.0, "mean_nearest_neighbour_distances_Å": {"Ni–O": 2.09, "Mg–O": 2.09}}, "ground_state": {"method": "r²SCAN+U", "program": "dft", "energy_above_hull_meV_per_atom": 4}, "notes_on_the_results": {"notes": ["Among measured and predicted phases the hull is of MgTa2O6 (Pbcn) and NiTa2O6 (P4_2/mnm), and lies 4 meV per atom below the end members in this structure, from which the mixing energy is taken.", "The cell's spins were started in the antiferromagnetic order that was found for NiTa2O6. No other start was tried, so a lower state may exist, and a real alloy's spins may be disordered. The mixing energy is taken from each end member's own lowest state, which for MgTa2O6 has no moments.", "The structure is the supercell's average, in NiTa2O6's symmetry, and the atoms lie up to 0.03 Å from its sites. A learned potential took the relaxation's first steps, and DFT finished it.", "The MgTa₂O₆ on the hull lies 6 meV per atom below a measured form, which is in space group P4_2/mnm (COD 2002433)."]}, "run_times": {"this_property": ["r²SCAN+U single point, 9 runs: from 7 s (18 atoms, 75 k-points, light settings) to 1.9 min (18 atoms, 192 k-points, spin-polarised) on 4 vCPUs, summing to 4.7 min.", "r²SCAN+U single point (36 atoms, 32 k-points, spin-polarised, light settings): 9 s on 16 vCPUs (AMD EPYC).", "r²SCAN+U single point (36 atoms, 96 k-points, spin-polarised): 4 s on one H100 GPU.", "r²SCAN+U relaxation (18 atoms, 75 k-points, spin-polarised, 5 steps): 24 s on 4 vCPUs (Intel Xeon Platinum 8259CL).", "r²SCAN+U single point with band energies, 2 runs (36 atoms, 96 k-points, spin-polarised): 5 s (bands at 15 k-points) and 6 s (bands at 54 k-points) on one H100 GPU.", "r²SCAN+U single point with band energies (36 atoms, 24 k-points, bands at 13 k-points, spin-polarised): 29 s on 16 vCPUs (AMD EPYC).", "r²SCAN+U+SOC single point with band energies (36 atoms, 24 k-points, bands at 13 k-points): 19 s on one H100 GPU.", "The learned potential PET-MAD, first guess at the structure, which DFT may not use (18 atoms): 14 s on 4 vCPUs (AMD EPYC).", "r²SCAN single point, 2 runs (18 atoms): 10 s (75 k-points, spin-polarised) and 14 s (192 k-points) on 4 vCPUs (AMD EPYC).", "r²SCAN relaxation (18 atoms, 75 k-points, 6 steps): 13 s on 4 vCPUs (AMD EPYC).", "r²SCAN single point with band energies (18 atoms, 192 k-points, bands at 59 k-points): 8 s on 16 vCPUs (AMD EPYC).", "r²SCAN single point with band energies, 2 runs (18 atoms, 192 k-points): 12 s (bands at 10 k-points) and 12 s (bands at 7 k-points) on 4 vCPUs (AMD EPYC).", "The learned potential PET-OMat, relaxations of the shaken end members, with the choice of their supercell (108 atoms): 64 s on 4 vCPUs (AMD EPYC).", "icet and the learned potential PET-OMat, search for a special quasirandom structure, and its relaxation to start DFT from (108 atoms): 49 s on 4 vCPUs (AMD EPYC).", "r²SCAN+U relaxation (108 atoms, 12 k-points, spin-polarised, 5 steps): 3.6 min on 16 vCPUs (AMD EPYC).", "r²SCAN+U single point (108 atoms, 45 k-points, spin-polarised): 6.0 min on 16 vCPUs (AMD EPYC).", "r²SCAN+U single point with band energies, 2 runs (108 atoms, 45 k-points, spin-polarised): 9.3 min (bands at 29 k-points) and 12 min (bands at 54 k-points) on 16 vCPUs (AMD EPYC).", "HSE06 single point with band energies (108 atoms, 8 k-points, bands at 1 k-point, spin-polarised): 6.2 min on 32 vCPUs (AMD EPYC).", "Together these used 12 vCPU-hours and 34 s of an H100.", "Of these, the runs added for a random alloy's supercell (methods run: r²SCAN+U, a learned potential, r²SCAN, HSE06) used 12 vCPU-hours and 15 s of an H100.", "A calculation may also rest on runs that weren't added for it.", "Its runs, timed or not, include those on its pure end members."]}}